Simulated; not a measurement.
{"formula": "Cu7Au3Al4", "space_group": "C2/m", "property": "electric field gradients and quadrupole couplings", "method": {"name": "r²SCAN", "program": "dft", "known_error": "These runs use's own PAW data, which differ from the ground state's."}, "notes": ["The gradients are for atoms at rest. Vzz is the tensor's principal value of largest size. A coupling is the size of eQVzz/h, for the isotope's tabulated quadrupole moment Q (Stone, IAEA, INDC(NDS)-0833, 2021). A site's number counts its element's sites in the structure's order.", "Spin–orbit coupling is left out, which can move the gradients at and beside Au. In our tests it moved some heavy elements' by next to nothing, and Bi's in Bi₂Se₃ by over half."], "caution": "Some of these results are doubtful; see the notes after them.", "values": {"sites": {"Cu1": {"Vzz_1e21_V_per_m2": 4.01, "asymmetry": 0.02, "isotope": "63Cu", "quadrupole_coupling_size_MHz": 21.3, "highest_NQR_line_MHz": 10.7}, "Cu2": {"Vzz_1e21_V_per_m2": 4.5, "asymmetry": 0.02, "isotope": "63Cu", "quadrupole_coupling_size_MHz": 23.9, "highest_NQR_line_MHz": 12.0}, "Cu3": {"Vzz_1e21_V_per_m2": -1.1, "asymmetry": 0.87, "isotope": "63Cu", "quadrupole_coupling_size_MHz": 5.85, "highest_NQR_line_MHz": 3.27}, "Cu4": {"Vzz_1e21_V_per_m2": 3.02, "asymmetry": 0.47, "isotope": "63Cu", "quadrupole_coupling_size_MHz": 16.1, "highest_NQR_line_MHz": 8.33}, "Au1": {"Vzz_1e21_V_per_m2": -8.69, "asymmetry": 0.6, "Vzz_axis": "at 46° to its shortest bond (to Al)", "isotope": "197Au", "quadrupole_coupling_size_MHz": 115, "highest_NQR_line_MHz": 60.8}, "Au2": {"Vzz_1e21_V_per_m2": -9.81, "asymmetry": 0.81, "Vzz_axis": "at 18° to its shortest bond (to Cu)", "isotope": "197Au", "quadrupole_coupling_size_MHz": 130, "highest_NQR_line_MHz": 71.6}, "Al1": {"Vzz_1e21_V_per_m2": -1.42, "asymmetry": 0.41, "isotope": "27Al", "quadrupole_coupling_size_MHz": 5.03, "highest_NQR_line_MHz": 1.46}, "Al2": {"Vzz_1e21_V_per_m2": 2.38, "asymmetry": 0.81, "isotope": "27Al", "quadrupole_coupling_size_MHz": 8.44, "highest_NQR_line_MHz": 2.3}}}, "structure": {"cell": {"a": 12.128, "b": 4.02, "c": 9.92, "beta": 126.87}, "sites": [["Cu", "2a", 0, 0, 0], ["Cu", "4i", 0.1837, 0, 0.926], ["Cu", "4i", 0.3402, 0, 0.5077], ["Cu", "4i", 0.4416, 0, 0.085], ["Au", "2c", 0, 0, 0.5], ["Au", "4i", 0.2906, 0, 0.7406], ["Al", "4i", 0.0726, 0, 0.2916], ["Al", "4i", 0.3637, 0, 0.265]], "relaxed_in": "r²SCAN", "starting_structure": "a calculated one from the Alexandria database"}, "ground_state": {"method": "r²SCAN", "program": "dft", "energy_above_hull_meV_per_atom": 73, "magnetic_order": "none"}, "notes_on_the_results": {"notes": ["By Löwdin's projections in the DFT code, Au1's d orbitals hold 9.61 electrons, and dxy + dx²−y² − (dxz + dyz)/2 − dz² is −0.02, with z along the axis of Vzz; Au2's d orbitals hold 9.65 electrons, and dxy + dx²−y² − (dxz + dyz)/2 − dz² is +0.03, with z along the axis of Vzz. These counts move charge from anions to cations, so they compare only between sites with like neighbours, and to about 0.03 electron. A positive imbalance makes Vzz more positive, but uneven p orbitals, which aren't counted, often outweigh it.", "The gradient at Au1 and Au2 is less sure than the known error says. Those of linear gold(I) were 11 to 38% too small, and those of square-planar gold(III) up to 1.9 mm/s off, most of all where the measured one is near zero.", "At Cu1, Cu2, Cu3, Cu4, Al1 and Al2, a coarser mesh of k-points may change the gradient by up to a quarter, or by 0.04 × 10²¹ V/m² where it is small.", "Where the asymmetry is near 1, Vzz's sign and axis say little."]}, "run_times": {"this_property": ["r²SCAN single point with electric field gradients (14 atoms, 1,120 k-points): 60 s on 16 vCPUs (Intel Xeon).", "r²SCAN single point with electric field gradients on a coarser k-mesh as a check (14 atoms, 480 k-points): 60 s on 4 vCPUs (Intel Xeon).", "r²SCAN single point (14 atoms, 480 k-points): 22 s on 16 vCPUs (AMD EPYC).", "Together these used 26 vCPU-minutes."]}}